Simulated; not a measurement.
{"property": "binding energies and charge levels of a defect pair", "host": "silicon", "formula": "Si", "space_group": "Fd-3m", "defect": "B on a site of Si next to an interstitial Ni", "symbol": "B_Si–Ni_i", "method": "The defects' values and the gaps are calculated by DFT, and not measured. The main ones are the hybrid HSE06's, with r²SCAN's beside them where those were obtained. The program is the DFT code, a plane-wave PAW code, at 420 eV, with one mean-value k-point in each supercell. In every functional the cell is held at r²SCAN's lattice, and the host's sites and the distances between them are r²SCAN's. At each charge r²SCAN relaxed many starts in the small cell (sites, bonds made or broken, spins and random moves), and the best of those in the main cell. HSE06 then relaxed the best few at the charges that might be stable, with further starts where a carrier might settle on one atom. In the main cell the lowest states' energies add r²SCAN's change from that k-point to a 2×2×2 mesh. Charged cells have Kumagai and Oba's correction (Phys. Rev. B 89, 195205), by our own code, with the static permittivity. Band edges are the perfect crystal's in the same functional, a hybrid's from a coarse mesh plus r²SCAN's change to a fine one, and they aren't shifted to the measured gap. As a check of the size, r²SCAN's lowest structures were relaxed again in the large cell. There is no spin–orbit coupling, dispersion term or vibrational energy. Each run's spin is collinear and fixed. Open shells with no net spin were tried only on dangling bonds in a covalent crystal, or where some moments had turned over by themselves. Holes on separate anions were mostly tried only with parallel spins, so their net spin is undecided.", "known_error": "Against 60 measured levels of pairs, most of them in Si and none a deep one in an oxide, this method's HSE06 missed by 0.09 eV on average and by at most 0.42, so close levels or spins may be in the wrong order, and 14 of the 60 came out metastable or at or beyond a band's edge. Against 18 measured binding energies HSE06 missed by 0.21 eV on average and by at most 0.74, nearly always binding too strongly. Other functionals' values weren't checked against measurements. Levels in wide-gap oxides and nitrides are probably less sure, since they move with the share of exact exchange. The large cell moved about 95% of r²SCAN's levels and bindings by 0.09 eV or less, though it tends to move a layered host's further. Searching 61 defects again, with three times the random moves, found a lower state in HSE06 for 5 of them, by 0.2 to 0.5 eV, and at 7 of 183 stable charges.", "definitions": "The two parts are nearest neighbours of their kinds of site, and an interstitial lies beside its partner or on an atom beside it. A binding energy is the separate parts' energy less the pair's, so it's positive where they attract. At a fixed charge the parts share it in the cheapest way that their counted states allow, which may leave a hole (h⁺) or an electron (e⁻) to the crystal. At a given Fermi level each has its own stable charge, and electrons come and go at that level. A neutral defect is the lowest of its neutral state and its charged ones with their carriers given to the crystal, at the band's edge or self-trapped. Each charge has the lowest sites, shape and spin that were found for it, so a level may join states on unlike sites. Levels are thermodynamic. Stable charges, structures and unlabelled values are HSE06's. A level at or just beyond an edge is of a localised state, and may lie inside the real gap, above all where HSE06's is too narrow. Another functional's values are for the same charges, from its own valence band, and may lie outside its own gap. They're left out where no such state was obtained in it, or its lowest isn't counted. A state isn't counted if a carrier has over 30% of its weight spread on the far half of the atoms, so shallow, hydrogen-like levels are missing, and such a donor or acceptor shows as charged across the gap. Nor is one in which the host breaks down at an extreme charge, by joining its anions with more holes than the parts bring or by further atoms leaving their sites, though most that have a milder charge's shape do count, as do most pairs with v_O at +2. Such states weren't searched in full. A state's energy is its cell's less the perfect cell's, with its electrons exchanged at the valence band's top and no reservoir for its atoms. Its nearest atoms are in Å from its middle. An atom's moment is the spin in its share of the cell, which can be a neighbour's dangling bond's. A small v is a vacancy.", "notes_with_values_in_HSE06_unless_they_name_another_method": [], "band_gap_eV": {"HSE06": 1.14, "r2SCAN": 0.77}, "binding_energies": {"at_fixed_charge": [{"reaction": "B_Si(-1) + Ni_i(0) + h⁺ → B_Si–Ni_i(0)", "binding_eV": {"HSE06": 0.62}}, {"reaction": "B_Si(-1) + Ni_i(0) → B_Si–Ni_i(-1)", "binding_eV": {"HSE06": 0.09, "r2SCAN": 0.14, "r2SCAN_in_the_large_cell": 0.14}}], "by_fermi_level_in_HSE06": [{"fermi_level": "the valence band's top", "reaction": "B_Si(-1) + Ni_i(0) → B_Si–Ni_i(0) + e⁻", "binding_eV": {"HSE06": 0.62}}, {"fermi_level": "mid-gap", "reaction": "B_Si(-1) + Ni_i(0) → B_Si–Ni_i(-1)", "binding_eV": {"HSE06": 0.09}}, {"fermi_level": "the conduction band's bottom", "reaction": "B_Si(-1) + Ni_i(0) → B_Si–Ni_i(-1)", "binding_eV": {"HSE06": 0.09}}], "between_neutral_defects_in_HSE06": {"binding_eV": {"HSE06": 0.62}, "with_their_carriers_in_the_crystal": ["B_Si(-1)"]}}, "stable_charges_in_HSE06": [0, -1], "charge_transition_levels": [{"transition": "(0/-1)", "above_valence_band_eV": {"HSE06": 0.52, "r2SCAN": 0.17, "r2SCAN_in_the_large_cell": 0.18}, "below_conduction_band_in_HSE06_eV": 0.62}], "parts_alone": {"B_Si": {"stable_charges_in_HSE06": [-1], "charge_transition_levels": []}, "Ni_i": {"stable_charges_in_HSE06": [0], "charge_transition_levels": [], "levels_at_or_just_beyond_an_edge_in_HSE06": [{"transition": "(+1/0)", "above_valence_band_eV": {"HSE06": -0.02}, "below_conduction_band_in_HSE06_eV": 1.16}]}}, "states": [{"method": "HSE06, with r²SCAN's change to the finer mesh in its energy", "charge": 1, "stable_for_fermi_levels_eV": null, "net_spin_μB": 0, "structure": "One B lies on a 4-fold site of Si, with 4 Si at 2.10 to 2.13 Å and 1 Ni at 2.12 Å. One Ni lies between the sites, with 1 B at 2.12 Å and 5 Si at 2.28 to 2.39 Å. Those two atoms are 2.12 Å apart.", "energy_eV": {"HSE06": -5355.995}, "of_which_Kumagai_Oba_correction_eV": 0.101}, {"method": "HSE06, with r²SCAN's change to the finer mesh in its energy", "charge": 0, "stable_for_fermi_levels_eV": [0.0, 0.52], "net_spin_μB": 1, "structure": "One Ni lies between the sites, with 1 B at 2.10 Å and 9 Si at 2.44 to 2.93 Å. One B lies on a 4-fold site of Si, with 4 Si at 2.07 to 2.17 Å and 1 Ni at 2.10 Å. Those two atoms are 2.10 Å apart. Its largest moments, in μB, are 0.81 on Ni.", "energy_eV": {"HSE06": -5356.201}, "of_which_Kumagai_Oba_correction_eV": 0, "nearest_atoms": ["Ni 0.64 0.59 -0.59", "B -0.64 -0.59 0.59", "Si -1.85 -1.78 1.78", "Si 0.57 0.65 1.87", "Si 0.57 -1.87 -0.65", "Si -1.90 0.65 -0.65", "Si 2.04 -0.64 -2.15", "Si 2.04 2.15 0.64", "Si -0.68 2.13 -2.13", "Si 3.39 0.78 -0.78", "Si 0.71 0.78 -3.51", "Si 0.71 3.51 -0.78"], "next_state_found": {"method": "HSE06, with r²SCAN's change to the finer mesh in its energy", "higher_by_eV": {"HSE06": 0.04}, "net_spin_μB": 1, "structure": "One Ni lies between the sites, with 1 B at 2.14 Å and 6 Si at 2.30 to 2.95 Å. One B lies on a 4-fold site of Si, with 4 Si at 2.07 to 2.14 Å and 1 Ni at 2.14 Å. Those two atoms are 2.14 Å apart. Its largest moments, in μB, are 0.56 on Ni."}}, {"method": "HSE06, with r²SCAN's change to the finer mesh in its energy", "charge": -1, "stable_for_fermi_levels_eV": [0.52, 1.14], "net_spin_μB": 0, "structure": "One Ni lies between the sites, with 1 B at 2.02 Å and 9 Si at 2.36 to 2.99 Å. One B lies on a 4-fold site of Si, with 1 Ni at 2.02 Å and 4 Si at 2.02 to 2.14 Å. Those two atoms are 2.02 Å apart.", "energy_eV": {"HSE06": -5355.676}, "of_which_Kumagai_Oba_correction_eV": 0.075, "nearest_atoms": ["Ni 0.58 0.58 -0.59", "B -0.58 -0.58 0.59", "Si -1.75 -1.75 1.75", "Si 0.66 -1.78 -0.66", "Si 0.67 0.66 1.79", "Si -1.78 0.66 -0.66", "Si -0.55 2.15 -2.14", "Si 2.14 -0.55 -2.14", "Si 2.15 2.14 0.55", "Si 0.84 0.84 -3.54", "Si 0.84 3.54 -0.83", "Si 3.55 0.84 -0.83"]}], "search": {"charges_tried": [-3, -2, -1, 0, 1, 2, 3], "r2SCAN_relaxations_in_the_small_cell": 376, "r2SCAN_relaxations_in_the_main_cell": 21, "HSE06_relaxations": 5}, "host_crystal": {"lattice": "relaxed in r²SCAN", "primitive_cell_Å": ["0.0000 2.7221 -2.7221", "-2.7221 -2.7221 0.0000", "0.0000 2.7221 2.7221"], "atoms_Å": ["Si -2.0415 0.6805 -2.0416", "Si -0.6805 2.0416 2.0416"], "static_permittivity_in_r2SCAN_xx_yy_zz": [11.7, 11.7, 11.7], "supercells": {"small": {"atoms": 64, "nearest_image_Å": 10.9}, "main": {"atoms": 216, "nearest_image_Å": 16.3, "matrix": [[-3, -6, -3], [-3, 0, 3], [-3, 0, -3]], "k_point": [0.23, -0.23, -0.25]}, "large": {"atoms": 512, "nearest_image_Å": 21.8}}}, "run_times": ["search of many r²SCAN relaxations, four at a time, in the small cell, 12 runs (64 to 65 atoms): 269 to 1,395 s each on 16 vCPUs (AMD EPYC).", "r²SCAN relaxation, in the main cell, 22 runs: 70 to 571 s each on 8 vCPUs (AMD EPYC, Intel Xeon).", "HSE06 band edges, in the primitive cell (2 atoms): 7 s on 32 vCPUs (AMD EPYC).", "r²SCAN band edges, in the primitive cell, 2 runs (2 atoms): 6 to 14 s each on 32 vCPUs (AMD EPYC).", "HSE06 relaxation, in the main cell, 6 runs: 7 to 63 s each on one H100.", "r²SCAN single point, in the main cell on 2×2×2 k-points, 10 runs: 87 to 356 s each on 16 vCPUs (AMD EPYC, Intel Xeon).", "r²SCAN single point, in the main cell, 4 runs: 66 to 188 s each on 8 vCPUs (AMD EPYC).", "r²SCAN relaxation, in the large cell: 113 s on 32 vCPUs (AMD EPYC).", "r²SCAN relaxation, in the large cell, 3 runs: 10 to 18 s each on one H100."]}